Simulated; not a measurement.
{"material": "amorphous As₂₄Se₅₃Te₂₃", "family": "selector and phase-change alloys", "design": {"base": "Se", "second": "As", "second_percent": 24, "third": "Te", "third_percent": 23, "fourth": null, "fourth_percent": 0}, "nominal_atomic_percent": {"As": 24.0, "Se": 53.0, "Te": 23.0}, "method": "One cell of this glass, which learned potentials quenched from the melt and DFT then relaxed. One cell's values scatter about the glass's. The melts were cooled under a load, which was chosen to bring six trial glasses near their measured densities. So fast a quench leaves more disorder than a real glass has, and the composition may really crystallise or unmix. VASP then calculated the cells in r²SCAN+rVV10 at one k-point, without spin. A cell counts as relaxed if no force is over 0.15 eV/Å. A learned potential proposes how the ions follow a strain or a field, and directions in which it slides are pinned. That can leave one cell's modulus a fifth too high. The moduli are Voigt's averages, an upper bound. Neighbours are counted within 0.4 Å of the sum of their covalent radii but not across four-membered rings, and their means are over the atoms. The mean bond length averages each kind of bond's median. The formation energy is from the elements' crystals and molecules, whose runs had their own cutoff and k-meshes, with no correction. The electrons' responses are plain r²SCAN's. The spectrum is of independent electrons on a finer mesh, with the empty bands raised by HSE06's shift. Tauc's line is fitted where α is 100,000 to 400,000 per cm. The index is at 1550 nm, from that spectrum alone. The index leaves out the defects' absorption, below the Tauc gap or under 0.25 eV in r²SCAN. A nearly gapless cell's index can be a fifth from the others'.", "check_against_measurements": {"summary": "Against measurements on chalcogenide films and glasses, this method's mean error, and its root-mean-square error in a change, were: density 3% low and 4% (32 cases, and 1 with no value); Young's modulus 14% low and 20% (32 cases); index 7% high and 11% (18 cases); dielectric constant κ 4% high and 24% (8 cases, and 2 with no value); Tauc gap 22% low and 29% (27 cases). Over amorphous materials of all sorts, they were 1% high and 2% for 50 bond lengths, and 1% high and 13% for 53 coordination numbers. Between like materials the Tauc gap did no better than predicting no change. There were too few cases to judge dielectric constant κ. No formation energy or thermal conductivity was compared.", "properties": {"density": {"bar": "met", "least_change_taken_as_resolved": "10%"}, "Young's modulus": {"bar": "missed, with an error in a change of 20%, against a bar of 13% and 44% for predicting no change", "least_change_taken_as_resolved": "22%"}, "refractive index": {"bar": "missed, with an error in a change of 11%, against a bar of 3.5% and 22% for predicting no change", "least_change_taken_as_resolved": "13%"}, "mean bond length": {"bar": "missed, with an error in a change of 2.7% among films, against a bar of 2% and 22% for predicting no change", "least_change_taken_as_resolved": "4%"}, "mean coordination number": {"bar": "missed, with an error in a change of 13% (15% among films), against a bar of 10% and 69% for predicting no change", "least_change_taken_as_resolved": "17%"}}, "failed": {"Tauc gap, between like materials": "an error in a change of 29%, against a bar of 9% and 24% for predicting no change"}}, "atoms_in_the_cell": {"As": 24, "Se": 53, "Te": 23}, "density_g_per_cm3": 4.847, "mean_coordination": 2.32, "mean_bond_length_angstrom": 2.523, "formation_energy_ev_per_atom": 0.033, "refractive_index": 3.5, "tauc_gap_ev": 0.922, "hse06_gap_between_levels_at_gamma_ev": 0.296, "failures": ["It gave no response to a field. Its gap in r²SCAN is under 0.25 eV, which is too narrow for a finite field.", "It gave no elastic constants. They came out unstable, which this method's noise can cause."], "structure_from_the_learned_potential": {"cubic_cell_side_angstrom": 14.542, "positions_angstrom": {"As": [[13.533, 9.453, 3.463], [5.783, 0.933, 12.149], [0.244, 1.668, 13.807], [10.304, 8.519, 11.472], [3.652, 1.201, 8.613], [6.004, 8.571, 3.982], [9.401, 2.335, 11.336], [1.512, 4.414, 8.227], [7.613, 2.597, 2.415], [3.062, 13.674, 11.7], [6.865, 10.572, 9.15], [3.255, 11.365, 9.363], [2.547, 13.134, 2.217], [12.336, 12.676, 2.597], [5.586, 7.817, 13.107], [12.559, 1.519, 11.321], [2.426, 5.62, 4.572], [3.38, 7.997, 6.431], [7.572, 0.241, 13.804], [3.851, 10.919, 14.166], [8.038, 11.417, 12.166], [2.93, 1.909, 4.877], [11.101, 4.571, 4.002], [12.636, 6.825, 1.511]], "Se": [[4.277, 11.857, 7.209], [13.185, 0.653, 8.391], [11.597, 14.385, 6.762], [3.492, 8.512, 14.047], [14.284, 14.328, 0.7], [6.249, 0.966, 1.111], [3.653, 8.991, 4.221], [7.943, 3.374, 12.913], [1.518, 10.044, 8.317], [9.799, 2.429, 1.453], [12.399, 7.788, 8.612], [9.293, 9.742, 13.362], [10.269, 3.222, 7.631], [5.889, 10.144, 6.941], [5.904, 6.706, 2.447], [2.204, 11.552, 12.511], [0.771, 10.488, 4.716], [4.378, 3.145, 3.33], [12.875, 4.593, 2.342], [12.967, 6.153, 13.755], [8.115, 8.65, 9.383], [13.224, 10.744, 1.479], [4.506, 2.354, 6.662], [12.566, 2.628, 13.51], [0.1, 0.371, 11.784], [11.203, 11.573, 4.359], [3.133, 2.846, 1.367], [7.021, 12.41, 14.101], [1.199, 3.59, 5.14], [6.49, 10.223, 2.212], [5.468, 5.504, 13.769], [2.247, 14.315, 7.223], [4.01, 13.084, 4.181], [0.225, 7.816, 2.045], [2.465, 10.843, 1.602], [12.311, 1.346, 3.972], [3.644, 0.28, 13.678], [13.647, 4.219, 8.355], [4.333, 5.767, 6.061], [9.384, 4.248, 0.015], [4.823, 9.788, 10.28], [9.737, 13.042, 11.575], [1.556, 6.28, 9.824], [7.885, 1.544, 4.529], [12.369, 6.155, 5.315], [1.146, 7.107, 5.981], [10.212, 12.947, 8.049], [13.17, 3.846, 10.66], [2.047, 2.632, 9.774], [9.303, 6.44, 12.126], [5.396, 13.463, 10.923], [9.318, 6.043, 3.265], [7.671, 1.365, 10.168]], "Te": [[7.826, 3.538, 7.047], [12.72, 11.266, 10.506], [4.004, 4.251, 12.067], [7.363, 5.277, 9.212], [9.98, 4.803, 10.031], [0.269, 13.252, 8.52], [12.71, 8.559, 12.883], [0.65, 13.015, 4.116], [11.407, 10.557, 8.099], [10.115, 13.104, 1.141], [6.396, 12.575, 3.359], [7.827, 12.441, 5.833], [9.262, 8.954, 6.051], [10.075, 8.517, 3.436], [0.095, 9.256, 10.341], [4.021, 6.484, 10.245], [14.5, 1.343, 2.799], [11.591, 13.173, 13.361], [1.381, 5.068, 13.09], [2.086, 5.24, 1.182], [9.636, 13.983, 4.371], [10.663, 6.685, 7.138], [7.35, 7.785, 0.609]]}}, "structure_relaxed_by_dft": {"cubic_cell_side_angstrom": 14.511, "positions_angstrom": {"As": [[13.743, 9.481, 3.566], [6.099, 1.041, 12.055], [0.224, 1.557, 13.735], [10.152, 8.716, 11.859], [3.57, 1.182, 8.46], [5.95, 8.127, 3.872], [9.616, 2.522, 11.514], [1.339, 4.575, 8.037], [7.657, 2.635, 2.587], [3.213, 13.795, 11.518], [6.897, 10.386, 8.904], [3.412, 11.313, 9.342], [2.745, 13.12, 2.053], [12.365, 12.721, 2.617], [5.408, 7.436, 12.99], [12.517, 1.53, 11.183], [2.289, 5.577, 4.45], [3.309, 7.983, 6.339], [7.651, 0.232, 13.978], [3.938, 10.677, 13.965], [7.677, 11.185, 12.582], [2.895, 1.903, 4.791], [10.875, 4.908, 3.999], [12.618, 6.931, 1.61]], "Se": [[4.315, 11.655, 7.082], [13.429, 0.661, 8.369], [11.681, 14.394, 6.961], [3.322, 8.313, 13.846], [14.169, 14.129, 0.575], [6.253, 1.117, 1.199], [3.714, 8.976, 4.131], [8.096, 3.459, 13.105], [1.596, 9.97, 8.47], [9.844, 2.332, 1.648], [12.354, 7.97, 8.717], [9.12, 9.706, 13.869], [10.203, 3.218, 7.821], [5.825, 9.848, 6.78], [5.612, 6.248, 2.36], [2.363, 11.655, 12.385], [1.046, 10.639, 4.699], [4.279, 3.237, 3.276], [12.714, 4.668, 2.395], [12.819, 6.313, 13.79], [8.245, 8.496, 9.215], [13.264, 10.723, 1.57], [4.494, 2.371, 6.597], [12.494, 2.548, 13.42], [0.137, 0.469, 11.597], [11.379, 11.639, 4.51], [3.048, 2.697, 1.349], [6.653, 12.555, 14.328], [1.103, 3.524, 5.121], [6.561, 9.68, 2.048], [5.178, 5.135, 13.644], [2.288, 14.274, 6.963], [4.165, 13.0, 4.047], [0.325, 7.774, 2.11], [2.598, 10.798, 1.465], [12.412, 1.229, 4.034], [3.577, 0.716, 13.346], [13.442, 4.249, 8.167], [4.266, 5.77, 5.87], [9.554, 4.219, 0.262], [4.973, 9.694, 10.212], [9.304, 12.726, 11.721], [1.408, 6.303, 9.793], [7.754, 1.469, 4.658], [12.317, 6.331, 5.326], [1.052, 7.098, 5.899], [10.248, 13.193, 8.424], [13.067, 3.898, 10.486], [1.893, 2.647, 9.503], [9.323, 6.539, 12.31], [5.594, 13.499, 10.924], [9.358, 6.567, 3.16], [8.091, 1.239, 10.366]], "Te": [[7.809, 3.593, 7.165], [12.892, 11.525, 10.429], [3.81, 3.94, 11.746], [7.333, 5.435, 9.272], [9.972, 4.979, 10.072], [0.454, 13.105, 8.412], [12.603, 8.726, 13.024], [0.811, 13.104, 3.92], [11.164, 10.673, 8.373], [10.042, 13.075, 1.202], [6.473, 12.251, 3.209], [7.763, 12.298, 5.687], [9.234, 9.237, 6.02], [10.344, 9.11, 3.514], [0.065, 9.299, 10.486], [3.909, 6.233, 10.06], [14.409, 1.357, 2.576], [11.361, 12.991, 13.302], [1.222, 4.664, 12.852], [1.937, 5.041, 0.903], [9.61, 13.997, 4.502], [10.618, 6.933, 7.135], [7.139, 7.3, 0.59]]}}, "run_times": ["melt and quench on a learned NEP in LAMMPS, and an anneal on PET-MAD-S 1.6, 6 runs (100 atoms): 816 to 1,873 s each on 4 vCPUs (AMD EPYC).", "r²SCAN+rVV10 relaxation in VASP, 6 runs (100 atoms): 848 to 1,778 s each on 16 vCPUs (AMD EPYC, Intel Xeon).", "a step, with no result, 4 runs: 107 to 150 s each on 16 vCPUs (AMD EPYC).", "r²SCAN+rVV10 elastic constants in VASP, with no result, 2 runs: 979 to 1,595 s each on 16 vCPUs (AMD EPYC, Intel Xeon).", "HSE06 levels in VASP, 4 runs (100 atoms): 183 to 316 s each on 16 vCPUs (AMD EPYC, Intel Xeon).", "r²SCAN optical spectrum in VASP, 4 runs (100 atoms): 618 to 1,442 s each on 16 vCPUs (AMD EPYC).", "r²SCAN+rVV10 elastic constants in VASP, 4 runs (100 atoms): 631 to 2,516 s each on 16 vCPUs (AMD EPYC, Intel Xeon)."]}